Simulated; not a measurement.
{"film": "amorphous Ga–Zn oxide (Ga:Zn = 1:5)", "defect": "an oxygen vacancy", "method": "Plane-wave PAW DFT in VASP 6.6.1, with the potentials In_d, Ga_d_GW, Zn, O and H, at 450 eV, in a periodic amorphous cell of about 72 metal atoms, made self-consistent at the one k-point (¼, ¼, ¼). Each run begins with a rough one in PBEsol, which in a charged cell gives a BRMIX warning, as it starts from neutral atoms. Every run is a single point at a structure that r²SCAN relaxed in our DFT code, in a cell that a learned potential had quenched. A defect's structure is a minimum from a search about one site. It needn't be the lowest there, nor its charge the stable one. The cell has one defect for about 100 O, and a uniform background cancels any charge. Its O are matched to the perfect film's by the least movement, which also names any vacant site, and a distance from the defect is from the nearest of that site and its H. r²SCAN and LAK are meta-GGAs, and HSE06 is a screened hybrid. A shift is a core electron's binding energy, as XPS sees it, less its element's mean in the perfect cell. An initial-state shift has no hole, and is that of the depth of r²SCAN's 1s level, for the metals too. A shift with the hole comes from the cost in total energy of taking an electron from one atom's O 1s, In 3d, Ga 2p or Zn 2p shell and out of the cell, while the valence electrons relax, without spin, and the atoms and the other core electrons are held. That cost less the 1s level's depth is set against its mean over eight O, or two atoms of that metal, drawn at random from the perfect cell, and the difference is added to the initial-state shift. A defect's cell is aligned with the perfect one on the levels of the half of the atoms that lie furthest from the defect. The atoms described are any hydroxyl's O, the nearest metal to any H on metal and, where electrons are trapped, the nearby metal or pair of metals whose spheres gain most s electrons in r²SCAN. Beside an H, those must also match the metals that hold the electrons in our DFT code. If that leaves no O or no metal, the most changed one is added, which is that within 4 Å whose 1s level the defect moves most, up or down. In, Ga and Zn count as bonded to O within 2.65, 2.35 and 2.5 Å, and to H within 2.45, 2.2 and 2.25, and H to O within 1.3.", "film's_making": "The film is modelled by 7 cubic, periodic and stoichiometric cells of 150 atoms, with no surface and no hydrogen of their own. A learned potential cooled each from a melt, at 30 K/ps from 1,900 to 700 K, at no pressure. Most compositions were cooled more slowly, but those like this one then tend to crystallise. 1 more of this film's cells was dropped for beginning to crystallise. r²SCAN relaxed the cells to zero pressure, though a cube keeps a shear stress of about 1 GPa, and aged them: it put a vacancy (neutral, and +2) or a proton at each O, or a hydride beside each metal atom, relaxed, undid that and relaxed again, and kept any form that was over 0.04 eV lower with no O–O or metal–metal bond. A wider search can still find lower ones. A sputtered or ALD film isn't made so, and its structure may differ.", "known_errors": "An initial-state shift can have the wrong sign beside a defect: in our first 450 or so defects, r²SCAN's hole added 0.4 to 1.0 eV at a hydroxyl, and took 0.3 to 1.0 eV from a metal with trapped electrons, 0.2 ± 0.1 from a hydride's metal and 0.1 ± 0.2 from an O beside a vacancy. Beside a charged defect that was alone, with no free carriers, the shifts would be roughly 0.2 eV higher for each positive charge and lower for each negative one, which can be 100% of them, and that isn't added. The few drawn atoms leave the zero of the shifts with a hole unsure by about 0.04 eV, or 8% of a shift of 0.5 eV. In five defects' cells, a cutoff of 600 eV or four k-points moved r²SCAN's shifts by at most 0.01 eV, or 2% of their mean size. Between gases, such shifts were within about 5% of those of PySCF with all electrons, though each metal had only two or three gases. No larger cell was tried, and no second code has repeated a film.", "lab_check": "Against hydroxyls' measured O 1s shifts in eight crystalline hydroxides and oxyhydroxides, r²SCAN's were 14% (0.16 eV) off on average, mostly too small, which passes our bar of 25%. LAK's and HSE06's were 12% off. In amorphous InGaZnO₄, ZnGa₂O₄ and ZnAl₂O₄, seven separations of O 1s from a metal's line, less the same in that metal's own oxide, were 92% (0.23 eV) off in r²SCAN, which misses that bar, though the sources themselves scatter by 0.1 to 0.3 eV. The shifts of metal–metal bonds in GaSe and InSe had the right sign and were 33% too small, but are too few for a test. No shift at a vacancy or a hydride was checked.", "series": "XPS shifts: oxygen vacancies in amorphous Ga–Zn oxide (Ga:Zn = 1:5)", "cell": {"name": "cell 6, site 113", "atoms_with_no_defect": "Ga12 Zn60 O78", "side_Å": 12.24, "film's_density_g/cm³": 5.27}, "charge": "+2", "metals_about_the_vacant_site_in_the_perfect_film": "Zn4", "atoms_within_4_Å_of_the_defect_or_described_below,_by_their_numbers_in_this_cell,_xyz_in_Å": "the vacant site: 0.00 0.00 0.00; Zn 52: -2.06 0.49 0.19; O 110: -1.65 -1.33 -0.39; Zn 27: 0.62 1.00 -2.11; Zn 46: 0.67 2.18 1.11; Zn 40: -0.16 -2.53 0.15; O 123: -1.24 2.10 1.01; O 108: 0.62 2.43 -0.91; O 120: 0.76 -1.97 1.88; O 84: 1.07 -2.38 -1.37; Zn 58: -1.63 -0.97 -2.32; O 142: 2.20 1.34 1.89; O 93: -2.78 0.69 -1.66; O 126: 2.16 -0.09 -2.58; Zn 48: 2.48 -1.00 2.09; Zn 56: 2.79 -1.46 -1.29; O 97: -0.41 0.11 -3.48; O 86: 3.57 -0.94 0.45; Zn 33: -1.17 3.53 -0.35; O 94: -3.31 0.70 1.66; Zn 12: -0.48 -1.72 3.35", "atoms": [{"line": "O 1s of atom 110", "is": "the most changed O within 4 Å", "neighbours_(and_how_many_O_each_metal_has)": "Zn at 1.95 Å (4 O), Zn at 1.97 Å (4 O), Zn at 1.99 Å (4 O), Zn at 2.01 Å (4 O)", "from_the_defect_Å": 2.16, "in_the_perfect_film": "Zn at 1.91 Å (4 O), Zn at 1.92 Å (4 O), Zn at 1.99 Å (5 O), Zn at 2.05 Å (4 O)", "moved_from_there_Å": 0.51, "initial-state_shift_in_r²SCAN_eV": 0.35, "of_which_the_change_from_the_perfect_film_eV": 0.74, "shift_with_the_hole_eV": {"r²SCAN": 0.34, "LAK": 0.32, "HSE06": 0.34}}, {"line": "Zn 2p of atom 27", "is": "the most changed metal within 4 Å", "neighbours": "O at 1.87, 1.94 and 1.95 Å; nearest metal Zn at 2.79 Å", "from_the_defect_Å": 2.41, "in_the_perfect_film": "O at 1.95, 1.98, 2.00 and 2.05 Å; nearest metal Zn at 2.85 Å", "moved_from_there_Å": 0.5, "initial-state_shift_in_r²SCAN_eV": 1.32, "of_which_the_change_from_the_perfect_film_eV": 1.24, "shift_with_the_hole_eV": {"r²SCAN": 1.08, "LAK": 1.12, "HSE06": 1.15}}], "other_atoms_within_4_Å": {"columns": "the atom (and its neighbours), its distance from the defect in Å, its initial-state shift in r²SCAN, and the change in that from the perfect film, in eV", "rows": ["Zn 52 (4 O) 2.12 0.27 0.30", "Zn 46 (4 O) 2.53 0.57 0.64", "Zn 40 (4 O, was 5 O) 2.54 -0.21 0.23", "O 123 (GaZn3) 2.64 0.53 0.66", "O 108 (Zn4) 2.67 0.84 0.73", "O 120 (Zn4) 2.83 0.51 0.15", "O 84 (GaZn2) 2.95 -0.01 0.17", "Zn 58 (4 O) 3.00 0.69 0.08", "O 142 (GaZn3) 3.20 0.45 0.04", "O 93 (GaZn3) 3.31 0.28 0.14", "O 126 (Zn4) 3.37 0.26 0.18", "Zn 48 (4 O) 3.39 0.10 0.04", "Zn 56 (4 O) 3.40 -0.07 0.08", "O 97 (Zn4) 3.51 0.81 0.27", "O 86 (Zn4) 3.72 0.14 0.03", "Zn 33 (4 O) 3.74 0.43 0.55", "O 94 (GaZn3) 3.76 0.11 -0.35", "Zn 12 (4 O) 3.79 0.45 -0.03"]}, "initial-state_shifts_in_r²SCAN_of_the_cell's_77_O": {"mean_change_from_the_perfect_film_of_the_11_within_4_Å_eV": 0.25, "greatest_eV": {"here": 0.96, "at_the_same_sites_in_the_perfect_film": 0.97}, "number_over_+0.8_eV": {"here": 3, "at_the_same_sites_in_the_perfect_film": 1}}, "rough_addition_to_the_shifts_beside_the_defect_if_it_were_alone,_with_no_background_or_free_carriers,_as_a_point_charge_in_the_film's_calculated_static_permittivity_eV": 0.49, "mean_seconds_for_one_hole_on_16_vCPUs,_with_the_last_two_starting_from_r²SCAN's_orbitals": {"the start in PBEsol": 175, "r²SCAN": 224, "LAK": 386, "HSE06": 2336}, "run_times": ["r²SCAN ground state, with core levels and field gradients, in VASP, 2 runs (149 to 150 atoms): 418 to 452 s each on 16 vCPUs (AMD EPYC, Intel Xeon).", "single points with a core hole in r²SCAN, then LAK, then HSE06, in VASP, 2 runs (149 atoms): 2,688 to 3,561 s each on 16 vCPUs (AMD EPYC, Intel Xeon).", "LAK ground state, with core levels and field gradients, in VASP (149 atoms): 520 s on 16 vCPUs (AMD EPYC).", "HSE06 ground state, with core levels and field gradients, in VASP (149 atoms): 1,648 s on 16 vCPUs (Intel Xeon)."]}